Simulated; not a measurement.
{"formula": "TlMnVBr6", "space_group": "C2", "property": "band gap", "method": {"name": "HSE06, without phonons or spin–orbit coupling, but for the values that name the coupling", "program": "dft", "known_error": "In our tests on 44 magnetic insulators of 3d metals, HSE06 missed the measured gap, mostly an edge of absorption, by 0.7 eV on average, and was usually too wide."}, "notes": ["The least direct gap is taken within one spin.", "HSE06's band edges were sought on its k-mesh, at points where the ground state's bands lie at or near their edges, and where its own levels pointed to a narrower gap. So a place that symmetry doesn't fix is usually taken from those bands, and is only rough.", "HSE06 can hold up moments and open a false gap in a compound that is really a metal, as many with one d electron or a mixed valence are.", "That is with the moments along c, and is only an estimate, since a magnet's band edges may be other states in the two methods.", "Coordinates of k are in the reciprocal axes of the conventional cell.", "The remaining notes are on the crystal's structure and ground state.", "r²SCAN+U+rVV10 can choose the wrong magnetic order, or give one to a crystal that really has none.", "With a U, an order of the d orbitals can distort a crystal far more than it really does."], "caution": "The crystal's structure or ground state is in some doubt; see the notes after the results.", "structure": {"cell": {"a": 6.808, "b": 11.772, "c": 7.001, "beta": 90.7}, "sites": [["Tl", "2a", 0, 0, 0], ["Mn", "2b", 0, 0.3319, 0.5], ["V", "2b", 0, 0.6676, 0.5], ["Br", "4c", 0.1222, 0.5058, 0.7166], ["Br", "4c", 0.1775, 0.8084, 0.715], ["Br", "4c", 0.1962, 0.1814, 0.7136]], "relaxed_in": "r²SCAN+U+rVV10 (U = 1.7 eV on Mn and 1 eV on V)", "starting_structure": "a calculated one from the Alexandria database"}, "values": {"band_gap_eV": 1.71, "gap_type": "indirect", "valence_top_at": "near k = (0.67, 0, −0.15)", "conduction_bottom_at": "zone-boundary point k = (0, 1, 0.5)", "least_direct_gap_eV": 1.86, "least_direct_gap_at": "near k = (0.25, 1, 0.24)", "band_gap_with_spin_orbit_eV": 1.71, "sizes_of_the_largest_moments_within_atomic_spheres_μB": {"Mn": 4.55, "V": 1.85}}, "ground_state": {"method": "r²SCAN+U+rVV10", "program": "dft", "energy_above_hull_meV_per_atom": 43, "band_gap_eV": 0.78, "band_gap_with_spin_orbit_eV": 0.77, "magnetic_order": "ferromagnetic", "kind_of_order_is_decided_in_this_method": false}, "notes_on_the_results": {"notes": ["Both edges belong to the majority spin.", "Spin–orbit coupling doesn't change the gap in r²SCAN+U+rVV10 on this structure, and so is taken not to change HSE06's.", "The remaining notes are on the crystal's structure and ground state.", "The crystal's relaxation began in space group P312 with 9 atoms in the primitive cell, and didn't keep that symmetry.", "The magnetic order is undecided, since the lowest states are too close to rank with confidence.", "The gap depends on the order: in r²SCAN+U+rVV10 and on the same k-points, another state, with opposed spins and no net moment, has a gap that is 0.25 eV wider."]}, "run_times": {"this_property": ["HSE06 single point with band energies (9 atoms, 3×3×3 k-mesh, bands at 8 k-points, spin-polarised): 84 s on 16 vCPUs (Intel Xeon)."]}}